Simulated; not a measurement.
{"formula": "CsAsIF3", "space_group": "C2/m", "property": "electric field gradients and quadrupole couplings", "method": {"name": "r²SCAN", "program": "dft", "known_error": "In our tests on 74 crystals, 83 quadrupole couplings of various elements lay typically 10% from the measured ones, and within 25% four times in five, though small ones can be far off."}, "notes": ["The gradients are for atoms at rest. Vzz is the tensor's principal value of largest size. A coupling is the size of eQVzz/h, for the isotope's tabulated quadrupole moment Q (Stone, IAEA, INDC(NDS)-0833, 2021). A site's number counts its element's sites in the structure's order.", "Spin–orbit coupling is left out, which can move the gradients at and beside I. In our tests it moved some heavy elements' by next to nothing, and Bi's in Bi₂Se₃ by over half.", "The remaining notes are on the crystal's structure and ground state.", "The gap of a halide in r²SCAN is typically 25 to 35% too narrow, by our tests.", "With spin–orbit coupling a gap in r²SCAN is usually too narrow, so it needn't be nearer the real one than the gap without."], "caution": "Some of these results are doubtful; see the notes after them.", "values": {"sites": {"Cs": {"Vzz_1e21_V_per_m2": 2.9, "asymmetry": 0.92, "isotope": "133Cs", "quadrupole_coupling_size_MHz": 0.24, "highest_NQR_line_MHz": 0.047}, "As": {"Vzz_1e21_V_per_m2": -23.2, "asymmetry": 0.04, "isotope": "75As", "quadrupole_coupling_size_MHz": 175, "highest_NQR_line_MHz": 87.3}, "I": {"Vzz_1e21_V_per_m2": -8.35, "asymmetry": 0.2, "Vzz_axis": "at 83° to its shortest bond (to As)", "isotope": "127I", "quadrupole_coupling_size_MHz": 139, "highest_NQR_line_MHz": 41.3}, "F1": {"Vzz_1e21_V_per_m2": 14.8, "asymmetry": 0.04}, "F2": {"Vzz_1e21_V_per_m2": 15.8, "asymmetry": 0.11}}}, "structure": {"cell": {"a": 15.815, "b": 5.339, "c": 9.008, "beta": 122.59}, "sites": [["Cs", "4i", 0.0776, 0, 0.3145], ["As", "4i", 0.3092, 0, 0.894], ["I", "4i", 0.3472, 0, 0.293], ["F", "4i", 0.3076, 0, 0.6932], ["F", "8j", 0.0974, 0.2654, 0.0198]], "relaxed_in": "r²SCAN", "starting_structure": "a guess, made by putting other elements into another crystal's structure, and relaxing or resizing it with learned potentials"}, "ground_state": {"method": "r²SCAN", "program": "dft", "energy_above_hull_meV_per_atom": 0, "magnetic_order": "none"}, "notes_on_the_results": {"notes": ["By Löwdin's projections, I's p orbital along the axis of Vzz holds 1.85 electrons, and the two across it 1.79 each on average. These counts move charge from anions to cations, so they compare only between sites with like neighbours, and to about 0.03 electron. In our tests an imbalance of under 0.2 electron followed the gradient poorly.", "Where the asymmetry is near 1, Vzz's sign and axis say little.", "The remaining notes are on the crystal's structure and ground state.", "The crystal's relaxation moved far from the starting structure.", "The crystal's relaxation began in space group P-1 with 12 atoms in the primitive cell, and ended within 0.03 Å of the higher symmetry of space group C2/m."]}, "run_times": {"this_property": ["r²SCAN single point with electric field gradients (12 atoms, 120 k-points): 24 s on 16 vCPUs (Intel Xeon).", "r²SCAN single point (12 atoms, 120 k-points): 8 s on 16 vCPUs (AMD EPYC).", "Together these used 8.5 vCPU-minutes."]}}